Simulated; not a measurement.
{"formula": "TaCu3Po2Se2", "space_group": "Cmm2", "property": "effective masses", "method": {"name": "r²SCAN+rVV10 without spin–orbit coupling or phonons, as the bare bands' conductivity masses, averaged over each edge's carriers at 300 K", "program": "The DFT code and BoltzTraP2 26.3.1", "known_error": "Without spin–orbit coupling, masses in compounds of Tl, Pb, Bi, Po or At can be far off, and in our tests on two lead chalcogenides were about four times the measured ones or more."}, "notes": ["A carrier's mass is the harmonic mean over directions.", "The distance to the next band is the least at one k-point, among the states within 0.1 eV of the edge.", "Spin–orbit coupling on its heavy atoms can change the masses markedly.", "Coordinates of k are in the reciprocal axes of the conventional cell.", "The remaining notes are on the crystal's structure and ground state.", "Nearly all the compounds of Po from which the hull is built are copies of like elements' compounds, so a missing competing phase is likelier than usual.", "Without spin–orbit coupling, the gap in r²SCAN+rVV10 of a compound of Pb, Bi or Po can be far wider than the real one, as it is in PbTe and Bi₂Te₃.", "With spin–orbit coupling a gap in r²SCAN+rVV10 is usually too narrow, so it needn't be nearer the real one than the gap without."], "values": {"electron_mass_mₑ": 0.92, "electron_masses_by_direction_mₑ": {"along a": 0.58, "along b": 0.93, "along c": 2.1}, "electron_density_of_states_mass_mₑ": 1.3, "effective_density_of_conduction_states_at_300_K_per_cm3": 3.7e+19, "conduction_bottom_at": "zone-boundary point k = (0, 0, 0.5)", "distance_to_the_next_conduction_band_eV": 0.47, "hole_mass_mₑ": 0.43, "hole_masses_by_direction_mₑ": {"along a": 0.27, "along c": 0.5, "along b": 0.75}, "hole_density_of_states_mass_mₑ": 0.46, "effective_density_of_valence_states_at_300_K_per_cm3": 7.7e+18, "valence_top_at": "zone-boundary point k = (0, 1, 0.5)", "distance_to_the_next_valence_band_eV": 0.02}, "structure": {"cell": {"a": 8.184, "b": 8.364, "c": 5.782}, "sites": [["Ta", "2a", 0, 0, 0], ["Cu", "2a", 0, 0, 0.4921], ["Cu", "4c", 0.25, 0.25, 0.0182], ["Po", "4d", 0.2756, 0, 0.7311], ["Se", "4e", 0, 0.2378, 0.2469]], "relaxed_in": "r²SCAN+rVV10", "starting_structure": "a guess, made by putting other elements into another crystal's structure, with its cell estimated from like compounds, by learned potentials and a fit to DFT's volumes"}, "ground_state": {"method": "r²SCAN+rVV10", "program": "dft", "energy_above_hull_meV_per_atom": 59, "magnetic_order": "none"}, "run_times": {"this_property": ["r²SCAN+rVV10 single point with band energies, 2 runs (8 atoms, 48 k-points): 49 s (bands at 54 k-points) and 85 s (bands at 80 k-points) on 4 vCPUs (Intel Xeon).", "r²SCAN+rVV10 single point with band energies, 4 runs (8 atoms, 48 k-points): from 41 s (bands at 281 k-points) to 72 s (bands at 320 k-points) on 16 vCPUs (Intel Xeon), summing to 3.5 min.", "BoltzTraP2, band interpolation and Boltzmann transport (8 atoms, 6 bands, 625 irreducible k-points): 25 s on 4 vCPUs (AMD EPYC).", "Together these used 66 vCPU-minutes."]}}